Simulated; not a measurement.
{"formula": "CsAuS2", "space_group": "P4/mbm", "property": "refractive index and optical absorption", "method": {"name": "r²SCAN+rVV10 by independent particles, moved to HSE06's gap, without excitons, local fields, phonons or spin–orbit coupling", "program": "dft", "known_error": "In our tests on 54 crystals with direct gaps over 1.2 eV, it missed the refractive index measured below the gap by 3% on average, while Abbe numbers were about a quarter too high, and absorption near the edge was often only half the measured."}, "notes": ["If p, d or f levels of Au form a band edge, spin–orbit coupling mixes them, which can brighten a weak or forbidden transition, though not one that parity forbids.", "The onsets share the error of HSE06's gap. In our tests on 150 semiconductors to which it gave 1 to 4 eV, HSE06 missed the measured gap by 0.3 eV on average, and was up to about 1 eV too narrow in ionic ones.", "Coordinates of k are in the reciprocal axes of the conventional cell.", "The remaining notes are on the crystal's structure and ground state.", "The gap in r²SCAN+rVV10 is typically 20 to 30% too narrow, by our tests."], "values": {"refractive_index_at_long_wavelengths": 2.43, "electronic_permittivity": 5.92, "refractive_index_at_589_nm": 2.71, "refractive_index_at_589_nm_by_polarisation": {"across c": 2.35, "along c": 3.31}, "birefringence_at_long_wavelengths": 0.671, "birefringence_at_589_nm": 0.962, "abbe_number": null, "onset_of_direct_absorption_at_1_per_μm_eV": 2.56, "onset_above_band_gap_eV": 0.58, "onset_of_direct_absorption_at_10_per_μm_eV": 2.98, "direct_absorption_at_589_nm_per_μm": 0, "efficiency_of_an_ideal_solar_cell_0.5_μm_thick_by_direct_absorption_percent": 8.4}, "structure": {"cell": {"a": 7.973, "c": 3.581}, "sites": [["Cs", "2a", 0, 0, 0], ["Au", "2d", 0, 0.5, 0], ["S", "4h", 0.1377, 0.6377, 0.5]], "relaxed_in": "r²SCAN+rVV10", "starting_structure": "a calculated one, made by putting other elements into a structure from the Materials Project or the Crystallography Open Database and relaxing it with the learned potential PET-OMat"}, "ground_state": {"method": "r²SCAN+rVV10", "program": "dft", "energy_above_hull_meV_per_atom": 0, "magnetic_order": "none"}, "notes_on_the_results": {"notes": ["Every transition is moved up by 0.79 eV, which makes the least direct gap 2.46 eV, as in HSE06. The band gap in HSE06 is 1.99 eV, and without phonons nothing is absorbed between the two.", "The transition across r²SCAN+rVV10's least direct gap, at a point near k = (0.5, 0.5, 0.2), is weak: its Kane energy 2|p|²/m is 0.06 eV, as a mean over polarisations (0.08 across c and 0.00 along c). Several states lie at each end, and the Kane energy is summed over those at one end. The first transition at that point whose mean Kane energy is 1 eV or more lies 0.55 eV higher.", "The polarisations' onsets lie close together: their spread, from where one reaches 1 per μm to where all do, is 0.04 eV.", "Up to 9 eV, the mean ε₂, smoothed by 0.1 eV, has peaks of 12 at 3.3 eV, 3.9 at 4.6 eV, 4.0 at 5.9 eV and 6.5 at 7.8 eV.", "The mean index rises by 0.3551 from 656 to 486 nm, for an Abbe number of 4.8, which doesn't count, since the crystal absorbs at or near those wavelengths.", "Sunlight (AM1.5G) offers 14.9 mA/cm² above the band gap of 1.99 eV, of which a film 500 nm thick on a mirror, with no reflection at its front, absorbs 5.5 by direct transitions. With only the radiative loss of a perfect absorber with that gap, a film's efficiency would be 8.4%. With so indirect a gap a real film also absorbs with a phonon's help, as silicon does, and could be far more efficient."]}, "run_times": {"this_property": ["HSE06 single point with band energies (8 atoms, 64 k-points, bands at 2 k-points): 21 s on 16 vCPUs (Intel Xeon).", "r²SCAN+rVV10 single point with independent-particle optics (8 atoms, 72 k-points, 36-point k-mesh for the optics, 81 bands, k·p interpolation between the k-points): 63 s on 4 vCPUs (Intel Xeon).", "r²SCAN+rVV10 single point with independent-particle optics (8 atoms, 72 k-points, 1 k-point for the optics, 16 empty bands): 25 s on 4 vCPUs (Intel Xeon).", "Together these used 11 vCPU-minutes."]}}